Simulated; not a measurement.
{"formula": "BaAgAmSe3", "space_group": "Cmcm", "property": "plasma frequency and Fermi velocity", "method": {"name": "r²SCAN+rVV10", "program": "The DFT code and BoltzTraP2 26.3.1", "known_error": "In our tests on 28 metals, its plasma frequencies missed the measured ones by 13% in the median and were mostly too high, most of all in the magnets Fe and FeSn, at 1.7 and 2.6 times the measured."}, "notes": ["BoltzTraP2 interpolated the bands from 306 irreducible k-points. The sums over the Fermi surface are at 300 K, without spin–orbit coupling. The plasma frequency is Drude's, unscreened. All electrons are taken to have one mean free path λ, which isn't calculated. Correlations that make electrons heavier are left out.", "In reality an actinide's 5f bands are much changed by spin–orbit coupling and by correlation, which are left out, so these figures are only a rough guide wherever those bands reach the Fermi level.", "These are the figures of the magnetic order that is given, and can change much with that order.", "The remaining notes are on the crystal's structure and ground state.", "Nearly all the compounds of Am from which the hull is built are copies of like elements' compounds, so a missing competing phase is likelier than usual.", "A partly filled 5f shell has several states in r²SCAN, and a calculation can end in one that is up to 0.1 eV per atom above the lowest, with another gap and another ranking of the magnetic orders. In our tests against measurement, r²SCAN bound trivalent americium too weakly, by about 0.8 eV for each Am atom, and tetravalent by 0.4. So it can make americium divalent where it really isn't.", "The ground state's moments on americium are the spins alone, without the orbital moments that spin–orbit coupling brings. In trivalent americium, the usual kind, the orbital moment cancels the spin, so americium may really have no moment.", "r²SCAN puts the filled 5f levels of americium too high and the empty ones too low, which can close a gap, and then makes its magnetic order unreliable.", "r²SCAN+rVV10 can give a metal moments that are too large, or that the real one lacks, and can choose the wrong order."], "values": {"plasma_frequency_eV": 1.41, "rms_fermi_velocity_1e5_m_per_s": 1.99, "resistivity_times_mean_free_path_1e-16_ohm_m2": 53.9, "lowest_plasma_frequency_eV": 0.74, "highest_plasma_frequency_eV": 1.86, "resistivity_times_mean_free_path_along_best_axis_1e-16_ohm_m2": 31.1, "resistivity_times_mean_free_path_along_worst_axis_1e-16_ohm_m2": 161, "spin_polarisation_of_current_percent": 100}, "structure": {"cell": {"a": 4.32, "b": 14.1, "c": 10.77}, "sites": [["Ag", "4c", 0, 0.4701, 0.25], ["Ba", "4c", 0, 0.7499, 0.25], ["Am", "4a", 0, 0, 0], ["Se", "4c", 0, 0.08, 0.25], ["Se", "8f", 0, 0.3616, 0.0523]], "relaxed_in": "r²SCAN+rVV10", "starting_structure": "a guess, made by putting other elements into another crystal's structure, with its cell estimated from like compounds, by learned potentials and a fit to DFT's volumes"}, "ground_state": {"method": "r²SCAN+rVV10", "program": "dft", "energy_above_hull_meV_per_atom": 0, "magnetic_order": "ferromagnetic"}, "notes_on_the_results": {"notes": ["The plasma frequency is 1.86 eV along a, 1.39 along c and 0.74 along b, with a root mean square of 1.41.", "The resistivity times λ is 31.1 × 10⁻¹⁶ Ω m² along a, 57.8 along c and 161 along b, with a harmonic mean of 53.9.", "The mean plasma frequency is 1.41 eV for the majority spin and 0.00 eV for the minority spin, which add in squares. In these sums the two spins have 0.52 and 0.00 states per eV and atom. With one relaxation time, the current's spin polarisation is 100%, in favour of the majority spin."]}, "run_times": {"this_property": ["r²SCAN+rVV10 single point with band energies, 5 runs (12 atoms, 288 k-points, spin-polarised): from 2.3 min (bands at 66 k-points) to 4.0 min (bands at 320 k-points) on 16 vCPUs (Intel Xeon), summing to 16 min.", "BoltzTraP2, band interpolation and Boltzmann transport, 3 runs (12 atoms, 7 bands): from 2 s (66 irreducible k-points) to 2 s (306 irreducible k-points) on 4 vCPUs (AMD EPYC), summing to 6 s.", "Together these used 4.4 vCPU-hours."]}}